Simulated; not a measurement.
{"material": "β-Al₁.₅Ga₀.₅O₃/β-AlIn₀.₂₅Ga₀.₇₅O₃ on β-AlGaO₃(010)", "family": "junctions of β-Ga₂O₃'s alloys", "design": {"substrate": "beta-AlGaO3", "face": "010", "first": "beta-Al1.5Ga0.5O3", "second": "beta-AlIn0.25Ga0.75O3"}, "junction": "β-Al₁.₅Ga₀.₅O₃/β-AlIn₀.₂₅Ga₀.₇₅O₃ on β-AlGaO₃(010)", "structure": "β-gallia", "substrate": "β-AlGaO₃", "face": "(010)", "method": {"program": "dft", "version": "0.2.0 for most permittivities and relaxations of superlattices", "settings": "PAW at 520 eV. Each layer is relaxed in r²SCAN as a strained bulk crystal. Its band edges are those of a dielectric-dependent hybrid, which is PBE0 with its share of exact exchange set once to the inverse of the layer's electronic permittivity in r²SCAN. r²SCAN adds the shifts from a finer k-mesh and from spin–orbit coupling. The potentials at the atoms of an r²SCAN superlattice line up the two layers, whose middles are held while the interfaces relax, and the barriers are the mean of its two interfaces'."}, "check_against_measurements": {"summary": "The barrier for electrons was compared with 10 measured junctions of β-(Al,Ga)₂O₃ on β-Ga₂O₃ (Bhuiyan et al., 2020, 2021 and 2023; Wakabayashi et al., 2018), each a valence offset from photoemission plus measured gaps, with up to 52% Al, which was rounded to eighths. Its mean error was 0.07 eV in a value and 0.12 eV in a change between two junctions, but nine of the ten come from one laboratory and are uncertain by 0.15 to 0.2 eV, and four are on (100), which isn't offered here since its calculated value depends by up to 0.2 eV on where the alloy's cell is cut. The barrier for holes, on which the type of alignment rests, failed its check, and the face's effect, alloys with In or more Al, other substrates and the gaps are unchecked.", "properties": {"barrier for electrons": {"bar": "met", "least_change_taken_as_resolved": "0.2 eV"}}, "failed": {"barrier for holes": "an error in a change of 0.133 eV, against a bar of 0.06 and 0.125 for predicting no change"}}, "warnings": "An alloy is one small ordered cell, the interfaces are undoped, and the atoms don't vibrate. Whether a layer could be grown, or would relax its strain, separate or take another structure, is untested.", "definitions": "The barrier for electrons is the second layer's conduction edge less the first's, and that for holes is the first's valence edge less the second's. Of the four methods, the last is the result, and the only one that the check against measurements speaks of. The substrate only sets the lattice in the plane. Strain is positive under tension, against a lattice that in an alloy is interpolated linearly between calculated ones.", "barriers_from_the_first_layer_into_the_second_eV": {"r²SCAN": {"electrons": -0.867, "holes": 0.131}, "HSE06": {"electrons": -0.86, "holes": 0.097}, "dielectric-dependent hybrid": {"electrons": -0.949, "holes": -0.057}, "that hybrid with spin–orbit coupling": {"electrons": -0.948, "holes": -0.056}}, "calculated_alignment": "between straddling and staggered, as one barrier is under 0.1 eV", "layers": [{"material": "β-Al₁.₅Ga₀.₅O₃", "is_an_ordered_model_of_an_alloy": true, "strains_along_the_cell_vectors_in_the_plane_percent": [0.83, 0.94], "principal_strains_in_the_plane_percent": [0.82, 0.98], "strain_along_the_growth_percent": -0.81, "mean_bonds_A": {"Al–O": 1.934, "Al–O in tetrahedra": 1.776, "Ga–O in tetrahedra": 1.843}, "electronic_permittivity_r2scan": 3.16, "share_of_exact_exchange": 0.316, "orbitals_of_the_edges_r2scan": {"valence": {"O 2p": 0.98, "Al 3p": 0.01}, "conduction": {"O 2s": 0.294, "O 2p": 0.087, "Al 3s": 0.256, "Al 3p": 0.016, "Ga 4s": 0.339, "Ga 4p": 0.007}}, "gap_eV": {"r²SCAN": 4.351, "HSE06": 5.483, "dielectric-dependent hybrid": 6.927, "that hybrid with spin–orbit coupling": 6.927}, "structure_before_relaxing_A": {"symbols": ["O", "O", "O", "O", "O", "O", "O", "O", "O", "O", "O", "O", "Al", "Al", "Al", "Al", "Al", "Al", "Ga", "Ga"], "cell": [[5.714, 0.0, 0.0], [-2.896094, 11.677226, 0.0], [0.0, 0.0, 2.926268]], "positions": [[0.150684, 1.926742, 0.0], [2.715958, 2.02016, 0.0], [0.032035, 5.791904, 0.0], [2.78587, 5.885322, 0.0], [0.101948, 9.657066, 0.0], [2.667221, 9.750483, 0.0], [4.233918, 0.046709, 1.463134], [1.549995, 3.818453, 1.463134], [4.115268, 3.911871, 1.463134], [-1.297363, 7.765355, 1.463134], [1.267911, 7.858773, 1.463134], [-1.416012, 11.630517, 1.463134], [2.935132, 3.970257, 0.0], [-0.117226, 7.706969, 0.0], [1.330821, 1.868356, 1.463134], [1.487085, 9.80887, 1.463134], [4.281982, 1.05095, 0.0], [-1.464076, 10.626275, 0.0], [-0.016029, 4.787663, 1.463134], [2.833934, 6.889563, 1.463134]]}, "structure_after_relaxing_A": {"symbols": ["O", "O", "O", "O", "O", "O", "O", "O", "O", "O", "O", "O", "Al", "Al", "Al", "Al", "Al", "Al", "Ga", "Ga"], "cell": [[5.714, 0.0, 0.0], [-2.896094, 11.677226, 0.0], [0.0, 0.0, 2.918058]], "positions": [[0.167461, 1.833199, 0.0], [2.736885, 1.990465, 0.0], [0.03621, 5.873485, -0.0], [2.781696, 5.80374, 0.0], [0.08102, 9.68676, 0.0], [2.650445, 9.844027, 0.0], [4.229823, 0.071878, 1.459029], [1.555497, 3.74976, 1.459029], [4.083015, 3.894472, 1.459029], [-1.265109, 7.782753, 1.459029], [1.262408, 7.927465, 1.459029], [-1.411918, 11.605348, 1.459029], [2.902474, 3.932885, 0.0], [-0.084568, 7.744341, 0.0], [1.354828, 1.802292, 1.459029], [1.463078, 9.874934, 1.459029], [4.290747, 1.055165, 0.0], [-1.472841, 10.622061, 0.0], [-0.020354, 4.770742, 1.459029], [2.83826, 6.906484, 1.459029]]}}, {"material": "β-AlIn₀.₂₅Ga₀.₇₅O₃", "is_an_ordered_model_of_an_alloy": true, "strains_along_the_cell_vectors_in_the_plane_percent": [-0.92, -1.49], "principal_strains_in_the_plane_percent": [-1.83, -0.78], "strain_along_the_growth_percent": 0.5, "mean_bonds_A": {"In–O": 2.115, "Al–O": 1.939, "Ga–O in tetrahedra": 1.829, "Al–O in tetrahedra": 1.785}, "electronic_permittivity_r2scan": 3.38, "share_of_exact_exchange": 0.296, "orbitals_of_the_edges_r2scan": {"valence": {"O 2p": 0.979, "Al 3p": 0.006}, "conduction": {"O 2s": 0.291, "O 2p": 0.094, "In 5s": 0.157, "Al 3s": 0.135, "Al 3p": 0.008, "Ga 4s": 0.3, "Ga 4p": 0.01}}, "gap_eV": {"r²SCAN": 3.616, "HSE06": 4.72, "dielectric-dependent hybrid": 5.921, "that hybrid with spin–orbit coupling": 5.922}, "structure_before_relaxing_A": {"symbols": ["O", "O", "O", "O", "O", "O", "O", "O", "O", "O", "O", "O", "In", "Al", "Al", "Al", "Ga", "Al", "Ga", "Ga"], "cell": [[5.714, 0.0, 0.0], [-2.896094, 11.677226, 0.0], [0.0, 0.0, 3.044941]], "positions": [[0.150684, 1.926742, 0.0], [2.715958, 2.02016, 0.0], [0.032035, 5.791904, 0.0], [2.78587, 5.885322, 0.0], [0.101948, 9.657066, 0.0], [2.667221, 9.750483, 0.0], [4.233918, 0.046709, 1.522471], [1.549995, 3.818453, 1.522471], [4.115268, 3.911871, 1.522471], [-1.297363, 7.765355, 1.522471], [1.267911, 7.858773, 1.522471], [-1.416012, 11.630517, 1.522471], [2.935132, 3.970257, 0.0], [-0.117226, 7.706969, 0.0], [1.330821, 1.868356, 1.522471], [1.487085, 9.80887, 1.522471], [4.281982, 1.05095, 0.0], [-1.464076, 10.626275, 0.0], [-0.016029, 4.787663, 1.522471], [2.833934, 6.889563, 1.522471]]}, "structure_after_relaxing_A": {"symbols": ["O", "O", "O", "O", "O", "O", "O", "O", "O", "O", "O", "O", "In", "Al", "Al", "Al", "Ga", "Al", "Ga", "Ga"], "cell": [[5.714, 0.0, 0.0], [-2.896094, 11.677226, 0.0], [0.0, 0.0, 3.036112]], "positions": [[0.170981, 1.750894, 0.0], [2.616328, 1.826655, 0.0], [0.073582, 5.94287, 0.0], [2.818998, 6.076366, 0.0], [0.078147, 9.693211, 0.0], [2.643986, 9.773289, 0.0], [4.213845, -0.04683, 1.518056], [1.429461, 3.69187, 1.518056], [4.308731, 3.833383, 1.518056], [-1.201096, 7.851889, 1.518056], [1.242367, 7.973005, 1.518056], [-1.472146, 11.515153, 1.518056], [2.921287, 3.978818, 0.0], [-0.075446, 7.809151, 0.0], [1.278282, 1.706193, 1.518056], [1.465299, 9.836298, 1.518056], [4.25084, 0.963734, 0.0], [-1.491862, 10.592801, 0.0], [0.037929, 4.904716, 1.518056], [2.869545, 7.098791, 1.518056]]}}], "superlattice": {"thicknesses_A": {"β-Al₁.₅Ga₀.₅O₃": 10.2, "β-AlIn₀.₂₅Ga₀.₇₅O₃": 10.6}, "atoms_held": [2, 5, 9, 12, 16, 19, 22, 25, 29, 32, 36, 39, 44, 47, 50, 53, 58, 61, 64, 67, 71, 74, 78, 81, 85, 88, 93, 96, 100, 103, 107, 110, 113, 116, 121, 124, 127, 130, 135, 138], "structure_before_relaxing_A": {"symbols": ["O", "O", "O", "O", "O", "O", "O", "O", "O", "O", "O", "O", "O", "O", "O", "O", "O", "O", "O", "O", "O", "O", "O", "O", "O", "O", "O", "O", "O", "O", "O", "O", "O", "O", "O", "O", "O", "O", "O", "O", "O", "O", "Al", "Al", "Al", "Al", "Al", "Al", "Al", "Al", "Al", "Al", "Al", "Al", "Al", "Al", "Al", "Al", "Al", "Al", "Al", "Al", "Al", "Ga", "Ga", "Ga", "Ga", "Ga", "Ga", "Ga", "O", "O", "O", "O", "O", "O", "O", "O", "O", "O", "O", "O", "O", "O", "O", "O", "O", "O", "O", "O", "O", "O", "O", "O", "O", "O", "O", "O", "O", "O", "O", "O", "O", "O", "O", "O", "O", "O", "O", "O", "O", "O", "In", "In", "In", "Al", "Al", "Al", "Al", "Al", "Al", "Al", "Al", "Al", "Al", "Al", "Ga", "Ga", "Ga", "Al", "Al", "Al", "Al", "Ga", "Ga", "Ga", "Ga", "Ga", "Ga", "Ga"], "cell": [[5.714, 0.0, 0.0], [-2.896094, 11.677226, 0.0], [0.0, 0.0, 20.839595]], "positions": [[0.167461, 1.833199, 0.0], [0.167461, 1.833199, 2.918058], [0.167461, 1.833199, 5.836116], [0.167461, 1.833199, 8.754174], [2.736885, 1.990465, 2.918058], [2.736885, 1.990465, 5.836116], [2.736885, 1.990465, 8.754174], [0.03621, 5.873485, 0.0], [0.03621, 5.873485, 2.918058], [0.03621, 5.873485, 5.836116], [0.03621, 5.873485, 8.754174], [2.781696, 5.80374, 2.918058], [2.781696, 5.80374, 5.836116], [2.781696, 5.80374, 8.754174], [0.08102, 9.68676, 0.0], [0.08102, 9.68676, 2.918058], [0.08102, 9.68676, 5.836116], [0.08102, 9.68676, 8.754174], [2.650445, 9.844027, 2.918058], [2.650445, 9.844027, 5.836116], [2.650445, 9.844027, 8.754174], [4.229823, 0.071878, 1.459029], [4.229823, 0.071878, 4.377087], [4.229823, 0.071878, 7.295145], [1.555497, 3.74976, 1.459029], [1.555497, 3.74976, 4.377087], [1.555497, 3.74976, 7.295145], [1.555497, 3.74976, 10.213203], [4.083015, 3.894472, 1.459029], [4.083015, 3.894472, 4.377087], [4.083015, 3.894472, 7.295145], [-1.265109, 7.782753, 1.459029], [-1.265109, 7.782753, 4.377087], [-1.265109, 7.782753, 7.295145], [-1.265109, 7.782753, 10.213203], [1.262408, 7.927465, 1.459029], [1.262408, 7.927465, 4.377087], [1.262408, 7.927465, 7.295145], [-1.411918, 11.605348, 1.459029], [-1.411918, 11.605348, 4.377087], [-1.411918, 11.605348, 7.295145], [-1.411918, 11.605348, 10.213203], [2.902474, 3.932885, 0.0], [2.902474, 3.932885, 2.918058], [2.902474, 3.932885, 5.836116], [2.902474, 3.932885, 8.754174], [-0.084568, 7.744341, 2.918058], [-0.084568, 7.744341, 5.836116], [-0.084568, 7.744341, 8.754174], [1.354828, 1.802292, 1.459029], [1.354828, 1.802292, 4.377087], [1.354828, 1.802292, 7.295145], [1.463078, 9.874934, 1.459029], [1.463078, 9.874934, 4.377087], [1.463078, 9.874934, 7.295145], [1.463078, 9.874934, 10.213203], [4.290747, 1.055165, 0.0], [4.290747, 1.055165, 2.918058], [4.290747, 1.055165, 5.836116], [4.290747, 1.055165, 8.754174], [-1.472841, 10.622061, 2.918058], [-1.472841, 10.622061, 5.836116], [-1.472841, 10.622061, 8.754174], [-0.020354, 4.770742, 1.459029], [-0.020354, 4.770742, 4.377087], [-0.020354, 4.770742, 7.295145], [2.83826, 6.906484, 1.459029], [2.83826, 6.906484, 4.377087], [2.83826, 6.906484, 7.295145], [2.83826, 6.906484, 10.213203], [0.170981, 1.750894, 11.731259], [0.170981, 1.750894, 14.767371], [0.170981, 1.750894, 17.803483], [2.616328, 1.826655, 11.731259], [2.616328, 1.826655, 14.767371], [2.616328, 1.826655, 17.803483], [2.616328, 1.826655, 0.0], [0.073582, 5.94287, 11.731259], [0.073582, 5.94287, 14.767371], [0.073582, 5.94287, 17.803483], [2.818998, 6.076366, 11.731259], [2.818998, 6.076366, 14.767371], [2.818998, 6.076366, 17.803483], [2.818998, 6.076366, 0.0], [0.078147, 9.693211, 11.731259], [0.078147, 9.693211, 14.767371], [0.078147, 9.693211, 17.803483], [2.643986, 9.773289, 11.731259], [2.643986, 9.773289, 14.767371], [2.643986, 9.773289, 17.803483], [2.643986, 9.773289, 0.0], [1.317751, 11.630396, 10.213203], [1.317751, 11.630396, 13.249315], [1.317751, 11.630396, 16.285427], [1.317751, 11.630396, 19.321539], [1.429461, 3.69187, 13.249315], [1.429461, 3.69187, 16.285427], [1.429461, 3.69187, 19.321539], [4.308731, 3.833383, 10.213203], [4.308731, 3.833383, 13.249315], [4.308731, 3.833383, 16.285427], [4.308731, 3.833383, 19.321539], [-1.201096, 7.851889, 13.249315], [-1.201096, 7.851889, 16.285427], [-1.201096, 7.851889, 19.321539], [1.242367, 7.973005, 10.213203], [1.242367, 7.973005, 13.249315], [1.242367, 7.973005, 16.285427], [1.242367, 7.973005, 19.321539], [-1.472146, 11.515153, 13.249315], [-1.472146, 11.515153, 16.285427], [-1.472146, 11.515153, 19.321539], [2.921287, 3.978818, 11.731259], [2.921287, 3.978818, 14.767371], [2.921287, 3.978818, 17.803483], [-0.075446, 7.809151, 11.731259], [-0.075446, 7.809151, 14.767371], [-0.075446, 7.809151, 17.803483], [-0.075446, 7.809151, 0.0], [1.278282, 1.706193, 10.213203], [1.278282, 1.706193, 13.249315], [1.278282, 1.706193, 16.285427], [1.278282, 1.706193, 19.321539], [1.465299, 9.836298, 13.249315], [1.465299, 9.836298, 16.285427], [1.465299, 9.836298, 19.321539], [4.25084, 0.963734, 11.731259], [4.25084, 0.963734, 14.767371], [4.25084, 0.963734, 17.803483], [-1.491862, 10.592801, 11.731259], [-1.491862, 10.592801, 14.767371], [-1.491862, 10.592801, 17.803483], [-1.491862, 10.592801, 0.0], [0.037929, 4.904716, 10.213203], [0.037929, 4.904716, 13.249315], [0.037929, 4.904716, 16.285427], [0.037929, 4.904716, 19.321539], [2.869545, 7.098791, 13.249315], [2.869545, 7.098791, 16.285427], [2.869545, 7.098791, 19.321539]]}, "structure_after_relaxing_A": {"symbols": ["O", "O", "O", "O", "O", "O", "O", "O", "O", "O", "O", "O", "O", "O", "O", "O", "O", "O", "O", "O", "O", "O", "O", "O", "O", "O", "O", "O", "O", "O", "O", "O", "O", "O", "O", "O", "O", "O", "O", "O", "O", "O", "Al", "Al", "Al", "Al", "Al", "Al", "Al", "Al", "Al", "Al", "Al", "Al", "Al", "Al", "Al", "Al", "Al", "Al", "Al", "Al", "Al", "Ga", "Ga", "Ga", "Ga", "Ga", "Ga", "Ga", "O", "O", "O", "O", "O", "O", "O", "O", "O", "O", "O", "O", "O", "O", "O", "O", "O", "O", "O", "O", "O", "O", "O", "O", "O", "O", "O", "O", "O", "O", "O", "O", "O", "O", "O", "O", "O", "O", "O", "O", "O", "O", "In", "In", "In", "Al", "Al", "Al", "Al", "Al", "Al", "Al", "Al", "Al", "Al", "Al", "Ga", "Ga", "Ga", "Al", "Al", "Al", "Al", "Ga", "Ga", "Ga", "Ga", "Ga", "Ga", "Ga"], "cell": [[5.714, 0.0, 0.0], [-2.896094, 11.677226, 0.0], [0.0, 0.0, 20.839595]], "positions": [[0.166391, 1.768568, -0.03473], [0.170687, 1.818543, 2.902198], [0.167461, 1.833199, 5.836116], [0.168527, 1.77594, 8.759325], [2.737291, 1.985769, 2.905225], [2.736885, 1.990465, 5.836116], [2.733788, 1.966715, 8.755629], [0.0531, 5.910242, -0.018264], [0.033379, 5.871726, 2.90996], [0.03621, 5.873485, 5.836116], [0.057641, 5.915961, 8.745709], [2.773954, 5.809324, 2.905569], [2.781696, 5.80374, 5.836116], [2.789036, 5.826833, 8.795345], [0.073408, 9.677705, -0.029314], [0.07685, 9.68189, 2.908752], [0.08102, 9.68676, 5.836116], [0.078471, 9.68258, 8.754922], [2.647118, 9.846387, 2.90731], [2.650445, 9.844027, 5.836116], [2.650911, 9.81012, 8.770113], [4.225907, 0.058046, 1.445505], [4.229823, 0.071878, 4.377087], [4.229788, 0.061719, 7.287828], [1.546932, 3.746322, 1.44707], [1.555497, 3.74976, 4.377087], [1.55342, 3.750123, 7.287566], [1.50414, 3.719234, 10.096939], [4.074839, 3.911864, 1.471827], [4.083015, 3.894472, 4.377087], [4.083992, 3.90575, 7.266661], [-1.270432, 7.777217, 1.436827], [-1.265109, 7.782753, 4.377087], [-1.268773, 7.78355, 7.297905], [-1.236754, 7.815032, 10.242557], [1.261029, 7.929419, 1.43929], [1.262408, 7.927465, 4.377087], [1.263842, 7.929774, 7.295147], [-1.414631, 11.583372, 1.425177], [-1.411918, 11.605348, 4.377087], [-1.414175, 11.588095, 7.308228], [-1.442813, 11.557501, 10.261577], [2.896469, 3.924554, 0.02581], [2.899471, 3.9325, 2.923596], [2.902474, 3.932885, 5.836116], [2.899393, 3.926106, 8.701801], [-0.090028, 7.745388, 2.907218], [-0.084568, 7.744341, 5.836116], [-0.084353, 7.769967, 8.756715], [1.349853, 1.780748, 1.432013], [1.354828, 1.802292, 4.377087], [1.352184, 1.7818, 7.302698], [1.464804, 9.865997, 1.436189], [1.463078, 9.874934, 4.377087], [1.465131, 9.870161, 7.299237], [1.463504, 9.851706, 10.246279], [4.278136, 1.027429, -0.025592], [4.29019, 1.043347, 2.906955], [4.290747, 1.055165, 5.836116], [4.281868, 1.034602, 8.752304], [-1.474199, 10.62327, 2.904706], [-1.472841, 10.622061, 5.836116], [-1.480089, 10.605637, 8.77665], [-0.025914, 4.785307, 1.435564], [-0.020354, 4.770742, 4.377087], [-0.020835, 4.783146, 7.303576], [2.832282, 6.898144, 1.430686], [2.83826, 6.906484, 4.377087], [2.836244, 6.903216, 7.303671], [2.851127, 6.995605, 10.221799], [0.17306, 1.806591, 11.732538], [0.170981, 1.750894, 14.767371], [0.168497, 1.792602, 17.814374], [2.628316, 1.841736, 11.743684], [2.616328, 1.826655, 14.767371], [2.6255, 1.834629, 17.798075], [2.732345, 1.965911, -0.030264], [0.044694, 5.893633, 11.720128], [0.073582, 5.94287, 14.767371], [0.042245, 5.893596, 17.832821], [2.796957, 6.050131, 11.777196], [2.818998, 6.076366, 14.767371], [2.79615, 6.045817, 17.771005], [2.782258, 5.826068, -0.067505], [0.078677, 9.690531, 11.728208], [0.078147, 9.693211, 14.767371], [0.073885, 9.685544, 17.823307], [2.640706, 9.805741, 11.746905], [2.643986, 9.773289, 14.767371], [2.633346, 9.807998, 17.804288], [2.646348, 9.811913, -0.043263], [1.323925, 11.683759, 10.176629], [1.317996, 11.636168, 13.244038], [1.317751, 11.630396, 16.285427], [1.318059, 11.681062, 19.381062], [1.445868, 3.694225, 13.233702], [1.429461, 3.69187, 16.285427], [1.500001, 3.714252, 19.452309], [4.195338, 3.867668, 10.028127], [4.305892, 3.82462, 13.233103], [4.308731, 3.833383, 16.285427], [4.183027, 3.874567, 19.521782], [-1.199187, 7.851483, 13.25012], [-1.201096, 7.851889, 16.285427], [-1.239839, 7.806997, 19.315266], [1.251692, 7.949674, 10.242467], [1.239557, 7.972059, 13.24859], [1.242367, 7.973005, 16.285427], [1.250386, 7.946185, 19.314871], [-1.469774, 11.529756, 13.260093], [-1.472146, 11.515153, 16.285427], [-1.445743, 11.553144, 19.296931], [2.946034, 3.976436, 11.683348], [2.921287, 3.978818, 14.767371], [2.942269, 3.966132, 17.850786], [-0.079356, 7.781196, 11.731471], [-0.075446, 7.809151, 14.767371], [-0.084401, 7.781047, 17.819344], [-0.089629, 7.765924, -0.029209], [1.31887, 1.750632, 10.233941], [1.28734, 1.726337, 13.255814], [1.278282, 1.706193, 16.285427], [1.311908, 1.748293, 19.323774], [1.463111, 9.837822, 13.25171], [1.465299, 9.836298, 16.285427], [1.461037, 9.846948, 19.314403], [4.268157, 0.972104, 11.727747], [4.25084, 0.963734, 14.767371], [4.262992, 0.954059, 17.81784], [-1.485026, 10.602115, 11.753677], [-1.491862, 10.592801, 14.767371], [-1.489237, 10.597952, 17.800797], [-1.483037, 10.60654, -0.049704], [0.01553, 4.829385, 10.208325], [0.043313, 4.889645, 13.257042], [0.037929, 4.904716, 16.285427], [0.01072, 4.828658, 19.35163], [2.869638, 7.101752, 13.260509], [2.869545, 7.098791, 16.285427], [2.847606, 6.983851, 19.335777]]}}, "run_times": ["r²SCAN relaxation of a strained layer in the DFT code, 2 runs (20 atoms): 17 to 46 s each on 16 vCPUs (AMD EPYC).", "r²SCAN bands and permittivity of a strained layer in the DFT code, 2 runs (20 atoms): 76 to 84 s each on 16 vCPUs (AMD EPYC, Intel Xeon).", "r²SCAN, HSE06, dielectric-dependent hybrid and spin–orbit levels of a strained layer in the DFT code, 2 runs (20 atoms): 72 to 79 s each on 16 vCPUs (AMD EPYC, Intel Xeon).", "r²SCAN relaxation of the superlattice (140 atoms): 303 s on 16 vCPUs (Intel Xeon)."]}